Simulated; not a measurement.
{"formula": "Ca3V2O8", "space_group": "R-3m", "property": "large polarons", "method": {"name": "r²SCAN, by Fröhlich's model and Feynman's solution of it, from the band masses, the Born charges and the vibrations at Γ", "program": "dft", "known_error": "In our tests on six simple semiconductors and halides, the electrons' coupling lay within 20% of the value that follows from measurements in five (listed by Devreese, arXiv:cond-mat/0004497) and was half of it in CuCl (whose measured phonon we took from memory), and holes, edges of d or f bands and compounds of Pb, Bi or Po weren't tested."}, "notes": ["Masses are in electron masses, at the polar phonons' energy from each band edge, and α is the Fröhlich coupling. The model leaves out short-range forces, which can trap a carrier whatever its α.", "Here k is in the reciprocal vectors of the cell that is given.", "The remaining notes are on the crystal's structure and ground state.", "In our tests on thirteen oxides of pentavalent V, the gap in r²SCAN was from 13% narrower than the measured one to 30% wider, and more often wider."], "caution": "Some of these results are doubtful; see the notes after them.", "values": {"electron_frohlich_coupling": null, "electron_polaron_binding_meV": null, "electron_polaron_mass_m_e": null, "hole_frohlich_coupling": null, "hole_polaron_binding_meV": null, "hole_polaron_mass_m_e": null, "mean_longitudinal_polar_phonon_meV": null}, "structure": {"cell": {"a": 5.523, "c": 18.821}, "sites": [["Ca", "3a", 0, 0, 0], ["Ca", "6c", 0, 0, 0.1962], ["V", "6c", 0, 0, 0.4038], ["O", "6c", 0, 0, 0.3145], ["O", "18h", 0.1642, 0.8358, 0.1005]], "relaxed_in": "r²SCAN", "starting_structure": "a calculated one from the Materials Project"}, "ground_state": {"method": "r²SCAN", "program": "dft", "energy_above_hull_meV_per_atom": 2, "magnetic_order": "none"}, "notes_on_the_results": {"notes": ["A vibration at Γ is imaginary, at 120i cm⁻¹, so the crystal would distort. That vibration's kinetic energy is 100% O.", "ε∞ is 3.75. What follows is for the undistorted crystal, and leaves out any vibration that stays imaginary with the long wave's own field. By the others, 1/ε∞ − 1/ε₀, as a mean over directions, is 0.241. The longitudinal polar modes that screen most lie between 19 and 120 meV. One mean stands for them only roughly. Of all this, only ε∞ counts as a value.", "Electrons, at the zone-boundary point k = (0.5, 0, 0.5): the conductivity mass is 2.3, and α uses ⟨√m⟩² = 2.4. Summed over the polar modes, α is 6.91, and with a mean phonon of 44 meV the length √(ħ/2mω) is 6.0 Å. The polaron is bound by 352 meV, and its mass is 35. The polaron's binding and mass are unsure, since so strongly coupled a carrier may well trap itself and hop, which a large polaron's model doesn't describe. None of these numbers for the electrons counts as a value, since the crystal would distort.", "Holes, at Γ: the conductivity mass is 2.0, and α uses ⟨√m⟩² = 2.6. Summed over the polar modes, α is 7.08, and with a mean phonon of 45 meV the length √(ħ/2mω) is 5.7 Å. The polaron is bound by 367 meV, and its mass is 150. With the band's anisotropy, the coupling is taken to add to the polaron's mass as α = 9.31 would in a round band. By direction and band, the masses run from about 1.4 to 23 or more, so one mass stands for them only roughly. The polaron's binding and mass are unsure, since so strongly coupled a carrier may well trap itself and hop, which a large polaron's model doesn't describe. None of these numbers for the holes counts as a value, since the crystal would distort."]}, "run_times": {"this_property": ["r²SCAN DFPT Γ-point phonons, permittivity and Born charges with their ground state (13 atoms, 4×4×4 k-mesh, further k-points of its own for the field's response): 16 s on 16 vCPUs (AMD EPYC).", "r²SCAN single point with band energies, 2 runs (13 atoms, 4×4×4 k-mesh): 10 s (bands at 56 k-points) and 14 s (bands at 98 k-points) on 4 vCPUs (AMD EPYC).", "Together these used 5.9 vCPU-minutes."]}}